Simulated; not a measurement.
{"formula": "Hg2TeSe", "space_group": "I-42d", "property": "orbital make-up of the electronic states", "method": {"name": "r²SCAN+rVV10, with Löwdin's projections of the states", "program": "our DFT code", "known_error": "In our tests on 61 crystals, our DFT code and VASP agreed within 0.05 eV on a centre and 1 point on a share nine times in ten, but another choice of orbitals often changes a share by 10 to 60% of itself, and typically moves a centre by 0.1 eV, or by 0.3 for an early metal's d and 0.7 for a metal's p."}, "notes": ["Our DFT code projects the states on free atoms' orbitals, made orthogonal by Löwdin's method, and our own script averages over energy, so counts and shares are approximate.", "A shell's centre is the mean energy of the middle 80% of its filled states, over all its element's atoms, and its marks are the means around their 10% and 90% points. Its count includes its share of the bonds, so a formally empty shell has one too.", "Energies are from the Fermi level, and states are counted down to −17 eV. A shell may have gaps between its marks, so its centre is a mean and needn't be a level. Weight in a distant band can pull a mark far out, and the centre too.", "Densities of states are of both spins, and are converged to about 5%, except beside narrow peaks and in dips. Those at the Fermi level are averaged over about 0.1 eV, so beside a steep edge they take in its tail.", "The rest of the states lies in shells that aren't named, such as most elements' outer s, or in no orbital, as between the atoms. Most metals' empty p shells aren't projected on, so their neighbours' counts and shares take in part of that weight.", "These states are calculated without spin–orbit coupling, which would split Hg 5d, Se 4p and Te 5p."], "caution": "The crystal's structure or ground state is in some doubt; see the notes after the results.", "values": {"filled_shells": {"Hg 5d": {"electrons_per_atom": 10.0, "centre_eV": -6.92, "lower_mark_eV": -7.3, "upper_mark_eV": -5.9}, "Te 5s": {"electrons_per_atom": 1.9, "centre_eV": -11.28, "lower_mark_eV": -11.7, "upper_mark_eV": -6.8}, "Te 5p": {"electrons_per_atom": 4.8, "centre_eV": -2.38, "lower_mark_eV": -6.2, "upper_mark_eV": -0.8}, "Se 4p": {"electrons_per_atom": 4.9, "centre_eV": -2.79, "lower_mark_eV": -6.5, "upper_mark_eV": -1.0}}, "states_at_the_fermi_level_per_eV_per_atom": 0.006, "mean_states_per_eV_per_atom_in_ranges_from_the_fermi_level": {"−1.5 to 0 eV": 0.55, "−0.3 to 0 eV": 0.11, "0 to 0.3 eV": 0.002, "0 to 1.5 eV": 0.071}, "shares_at_the_fermi_level_percent": {"Te 5p": 48, "Se 4p": 39, "Hg 5d": 11, "the rest": 2}, "states_at_the_fermi_level_per_eV_per_atom_of_its_element": {"Hg 5d": 0.001, "Te 5s": 0.0, "Te 5p": 0.011, "Se 4p": 0.009}}, "structure": {"cell": {"a": 6.335, "c": 12.662}, "sites": [["Hg", "8d", 0.2696, 0.25, 0.125], ["Te", "4a", 0, 0, 0], ["Se", "4b", 0, 0, 0.5]], "relaxed_in": "r²SCAN+rVV10", "starting_structure": "a calculated one from the Alexandria database"}, "ground_state": {"method": "r²SCAN+rVV10", "program": "our DFT code", "energy_above_hull_meV_per_atom": 17, "magnetic_order": "none"}, "notes_on_the_results": {"notes": ["Within 1.5 eV of the Fermi level the density of states, per eV and atom and averaged over about 0.1 eV, is highest (1.06) at −1.45 eV. It stays above half of that from −2.88 to −0.68 eV, which reaches beyond those 1.5 eV. Within 1.5 eV of the Fermi level it is lowest (0.002) at +0.15 eV.", "The remaining notes are on the crystal's structure and ground state.", "The ground state's bands, in r²SCAN+rVV10, touch or overlap only slightly, and that functional can close a real gap."]}, "run_times": {"this_property": ["Our DFT code, r²SCAN+rVV10 single point with density of states (8 atoms, 7×7×7 k-mesh, 12×12×12 k-mesh for the density of states): 46 s on 16 vCPUs (AMD EPYC)."]}}